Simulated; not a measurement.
{"molecule": "BMe2(CH2SiMe3)", "what": "How dimethyl(trimethylsilylmethyl)borane ionises, takes up an electron and breaks into ions, in the gas", "formula": "C6H17BSi", "ligands": {"Me": "methyl", "CH2SiMe3": "trimethylsilylmethyl"}, "about": "Each species is calculated as one molecule in vacuum, in its lowest form found. Molecules are chosen to fill series, and some have never been made.", "series": ["The ions of MMe2(CH2SiMe3), in the gas", "The ions of BMe2X, in the gas", "Ions by the loss of Me from MMe2(CH2SiMe3), in the gas", "Ions by the loss of Me from BMe2X, in the gas", "Ions by the loss of CH2SiMe3 from MMe2(CH2SiMe3), in the gas", "Ions by the loss of X from BMe2X, in the gas"], "method": {"program": "PySCF 2.15.1, with density fitting. Our own code converges most of its orbitals, by direct minimisation, moves the atoms, and does some of its sums in a faster order.", "structures": "Relaxed in ωB97X-D3(BJ) and def2-TZVP (def2-SVP on C and H past 12 atoms), with core potentials beyond Kr, and with diffuse s and p functions for an anion. Differences of its forces gave the harmonic vibrations. Hirshfeld's charges and spins rest on spherical, spin-restricted Hartree–Fock atoms in their ground configurations, with fractional fillings.", "search": "A neutral's shapes, conformers and spins were searched with the learned potential OrbMol-v2, and then with DFT. Each ion was relaxed in its likely spins, first in def2-SVP, from the neutral's structure, from forms that the potential proposed and, with up to 8 atoms, from stretched and bent ones. It's the lowest form that any start reached, even if its bonds changed. Other isomers weren't searched for, and may lie lower.", "energies": "Differences of single points on those structures, with all electrons and scalar relativity (X2C), in x2c-TZVPPall with diffuse s, p and d functions (on H, x2c-TZVPall with a diffuse s). Each electronic state is the lowest found in ωB97X-D3(BJ), and the other methods start from it. Open shells are unrestricted, and so is a singlet where that was found to lower it. The main method is ωB97M-V, whose VV10 term is added after convergence, and B2GP-PLYP is a double hybrid. Each species has the spin that is lowest in ωB97M-V, unless all three other functionals put another lower. PBE0, and r²SCAN more so, tend to spread a hole or an extra electron too widely, which makes such ions too stable. An anion counts only if it holds its electron, in ωB97M-V and at its own structure, since the energy of one that doesn't depends on the basis.", "CCSD(T)": "On BHandHLYP's determinant of the same state, in x2c-QZVPPall with diffuse s to f functions (on H, x2c-TZVPPall with diffuse s and p). The empty orbitals are cut to the natural ones with fillings over about 10⁻⁴, and MP2 adds the rest. The valence is correlated, with the outer core of groups 1 to 12 and the filled d shell of groups 13 and 14. It isn't extrapolated to a complete basis.", "shared_terms": "Every method's value includes the same spin–orbit shift, from two-component X2C with Boettger's screening, in a split-valence basis, with 30% exact and 70% non-collinear Slater exchange, whose spin part is scaled where a transition metal's spin would otherwise change. In tests that scaling itself lowered a state by up to 0.14 eV (2% of an ionisation energy), and which states had it isn't recorded. The shift can also miss much of a degenerate level's lowering, which matters most in small radicals of heavy metals. Adiabatic values and thresholds are for 0 K, with the same unscaled zero-point energies. Vertical ones have none. An affinity is positive where the anion lies below the neutral.", "neutrals_whose_search_was_refined_in_PBE0-D3(BJ)_in_dft": ["BMe2(CH2SiMe3)", "CH3", "BMe2", "CH2SiMe3"]}, "checks_against_measurements": ["On 58 measured vertical ionisation energies of main-group molecules (all closed-shell, and mostly halides, hydrides and organics), ωB97M-V is off by a mean of 0.14 eV (1.3%), which passes the limit of 3% that was set beforehand, as do its trends. Its mean signed error is -0.7%, and its largest is 0.64 eV. Its differences between related molecules are 8% off, and 123 of the 123 that are clearly not zero have the right sign. The other methods' mean errors are PBE0-D3(BJ) 2.6% on 58, r²SCAN-D4 3.9% on 58, B2GP-PLYP-D3(BJ) 1.5% on 58, CCSD(T) 0.8% on 57.", "On 34 measured adiabatic ionisation energies of main-group molecules (mostly small hydrides, halides and alkyls, and none of Ga, In, Sn or Zn), ωB97M-V is off by a mean of 0.16 eV (1.6%), which passes the limit of 3% that was set beforehand, as do its trends. Its mean signed error is -1.5%, and its largest is 0.49 eV. Its differences between related molecules are 6% off, and 62 of the 63 that are clearly not zero have the right sign. The other methods' mean errors are PBE0-D3(BJ) 2.0% on 52, r²SCAN-D4 2.6% on 52, B2GP-PLYP-D3(BJ) 1.4% on 52, CCSD(T) 0.7% on 52. Cases that ωB97M-V was probably fitted to don't count for it.", "On 16 measured thresholds of dissociative ionisation (of halomethanes, three hydrides and three carbonyls), ωB97M-V is off by a mean of 0.25 eV (2.1%), which passes the limit of 3% that was set beforehand, as do its trends. It had no case like this one, so this counts as unchecked.", "Vertical affinities and the other thresholds have no check of their own."], "check_of_the_search": "120 of these molecules, of up to 25 atoms, were drawn at random and calculated again from other starts, with twice the search. Of 63 main-group ones, 59 kept their ionisation energies and adiabatic affinity within 0.05 eV (about 0.5% of an ionisation energy), and in 1 a value changed by over 0.2 eV or only one search found the ion. Of 57 with a transition metal, 54 kept their ionisation energies and adiabatic affinity within 0.05 eV (about 0.5% of an ionisation energy), and in none a value changed by over 0.2 eV or only one search found the ion.", "check_in_a_second_code": "Psi4 1.11 repeated ωB97M-V's single points for 56 small molecules drawn at random, from its own first guess and with no search for the electronic state. Of 99 adiabatic ionisation energies and affinities, 88 agree within 0.02 eV (about 0.2% of an ionisation energy, or 1% of an affinity), and 9 differ by over 0.1 eV. In 8 of those Psi4's total energies are the higher, as they would be if it stopped in a higher state. The median difference is 0.3 meV. ", "ionisation": {"vertical_ionisation_energy": {"eV": {"ωB97M-V": 9.88, "PBE0-D3(BJ)": 9.56, "r²SCAN-D4": 9.31, "B2GP-PLYP-D3(BJ)": 9.85, "CCSD(T)": 9.99}, "agreement": "They agree on its sign, and span 0.68 eV (7% of ωB97M-V's).", "of_which_eV": {"spin–orbit": 0.0}}, "adiabatic_ionisation_energy": {"eV": {"ωB97M-V": 8.96, "PBE0-D3(BJ)": 8.75, "r²SCAN-D4": 8.59, "B2GP-PLYP-D3(BJ)": 8.95, "CCSD(T)": 9.1}, "agreement": "They agree on its sign, and span 0.51 eV (6% of ωB97M-V's).", "of_which_eV": {"zero-point": -0.08, "spin–orbit": 0.0}}, "the_ion's_relaxation_from_the_neutral's_structure_in_ωB97M-V_eV": -0.84, "the_orbital_that_is_emptied_in_ωB97M-V": {"percent_on": {"C 2p": 68, "Si 3p": 10, "H 1s": 9, "B 2p": 8}, "rms_radius_Å": 2.1, "without_that_electron_it_is_a": "doublet"}}, "attachment": {"notes": ["At the neutral's structure, BMe2(CH2SiMe3)⁻ isn't bound in these calculations, so no vertical affinity is given.", "No form of BMe2(CH2SiMe3)⁻ was found that holds its electron and lies less than 1 eV above BMe2(CH2SiMe3), in ωB97X-D3(BJ) and without zero-point energy."]}, "breaking": {"a_threshold_is": "The least energy that an electron has to bring, for two parts at rest in their lowest forms. An ion can appear later than that, since no barrier or rate of breaking is calculated, and attachment happens only at the molecule's resonances, which aren't calculated either. A negative threshold means that the step gives out energy. To break a bond into neutrals or an ion pair, an electron usually has to excite the molecule first, which can take several eV more than the energy given. Only the breaks that are listed were calculated, and another, such as one within a ligand or the loss of H2 or HX, may need less.", "breaks": [{"parts": [{"species": "BMe(CH2SiMe3)", "name": "methyl(trimethylsilylmethyl)boron", "spins": {"BMe(CH2SiMe3)": "doublet", "BMe(CH2SiMe3)⁺": "singlet", "BMe(CH2SiMe3)⁻": "singlet"}, "in_ωB97M-V_eV": {"adiabatic ionisation energy": 5.3, "adiabatic electron affinity": 0.14}}, {"species": "CH3", "name": "methyl radical", "spins": {"CH3": "doublet", "CH3⁺": "singlet", "CH3⁻": "singlet"}, "in_ωB97M-V_eV": {"adiabatic ionisation energy": 9.74, "adiabatic electron affinity": 0.05}}], "thresholds": [{"bond dissociation energy at 0 K": "BMe2(CH2SiMe3) → BMe(CH2SiMe3) + CH3", "eV": {"ωB97M-V": 4.48, "PBE0-D3(BJ)": 4.27, "r²SCAN-D4": 4.04, "B2GP-PLYP-D3(BJ)": 4.31, "CCSD(T)": 4.39}, "agreement": "They agree on its sign, and span 0.44 eV (10% of ωB97M-V's).", "of_which_eV": {"zero-point": -0.26, "spin–orbit": 0.0}}, {"dissociative ionisation": "e⁻ + BMe2(CH2SiMe3) → BMe(CH2SiMe3)⁺ + CH3 + 2 e⁻", "eV": {"ωB97M-V": 9.77, "PBE0-D3(BJ)": 9.75, "r²SCAN-D4": 9.57, "B2GP-PLYP-D3(BJ)": 9.72, "CCSD(T)": 9.9}, "agreement": "They agree on its sign, and span 0.33 eV (3% of ωB97M-V's).", "of_which_eV": {"zero-point": -0.27, "spin–orbit": 0.0}, "dissociation_energy_of_BMe2(CH2SiMe3)⁺_into_these_in_ωB97M-V_eV": 0.81}, {"dissociative ionisation": "e⁻ + BMe2(CH2SiMe3) → BMe(CH2SiMe3) + CH3⁺ + 2 e⁻", "eV": {"ωB97M-V": 14.22, "PBE0-D3(BJ)": 14.26, "r²SCAN-D4": 14.2, "B2GP-PLYP-D3(BJ)": 14.09, "CCSD(T)": 14.2}, "agreement": "They agree on its sign, and span 0.17 eV (1% of ωB97M-V's).", "of_which_eV": {"zero-point": -0.22, "spin–orbit": 0.0}, "dissociation_energy_of_BMe2(CH2SiMe3)⁺_into_these_in_ωB97M-V_eV": 5.25}, {"dissociative attachment": "e⁻ + BMe2(CH2SiMe3) → BMe(CH2SiMe3)⁻ + CH3", "eV": {"ωB97M-V": 4.34, "PBE0-D3(BJ)": 4.32, "r²SCAN-D4": 4.12, "B2GP-PLYP-D3(BJ)": 4.3, "CCSD(T)": 4.17}, "agreement": "They agree on its sign, and span 0.22 eV (5% of ωB97M-V's).", "of_which_eV": {"zero-point": -0.32, "spin–orbit": 0.0}}, {"dissociative attachment": "e⁻ + BMe2(CH2SiMe3) → BMe(CH2SiMe3) + CH3⁻", "eV": {"ωB97M-V": 4.43, "PBE0-D3(BJ)": 4.34, "r²SCAN-D4": 4.17, "B2GP-PLYP-D3(BJ)": 4.36, "CCSD(T)": 4.34}, "agreement": "They agree on its sign, and span 0.26 eV (6% of ωB97M-V's).", "of_which_eV": {"zero-point": -0.29, "spin–orbit": 0.0}}, {"ion pair": "e⁻ + BMe2(CH2SiMe3) → BMe(CH2SiMe3)⁺ + CH3⁻ + e⁻", "eV": {"ωB97M-V": 9.72, "PBE0-D3(BJ)": 9.82, "r²SCAN-D4": 9.7, "B2GP-PLYP-D3(BJ)": 9.77, "CCSD(T)": 9.85}, "agreement": "They agree on its sign, and span 0.15 eV (2% of ωB97M-V's).", "of_which_eV": {"zero-point": -0.3, "spin–orbit": 0.0}}]}, {"parts": [{"species": "BMe2", "name": "dimethylboron", "spins": {"BMe2": "doublet", "BMe2⁺": "singlet", "BMe2⁻": "singlet"}, "in_ωB97M-V_eV": {"adiabatic ionisation energy": 5.87, "adiabatic electron affinity": 0.06}}, {"species": "CH2SiMe3", "name": "trimethylsilylmethyl radical", "spins": {"CH2SiMe3": "doublet", "CH2SiMe3⁺": "singlet", "CH2SiMe3⁻": "singlet"}, "in_ωB97M-V_eV": {"adiabatic ionisation energy, to CH2SiMe3⁺ (rearranged)": 6.34, "adiabatic electron affinity": 0.87}, "notes": ["CH2SiMe3⁺ has 1 new C–C contact at a bonding distance (1.57 Å).", "In the search's def2-SVP, the lowest form with the neutral's bonds is a triplet 3.3 eV higher, which may not be a minimum."]}], "thresholds": [{"bond dissociation energy at 0 K": "BMe2(CH2SiMe3) → BMe2 + CH2SiMe3", "eV": {"ωB97M-V": 4.57, "PBE0-D3(BJ)": 4.37, "r²SCAN-D4": 4.16, "B2GP-PLYP-D3(BJ)": 4.43, "CCSD(T)": 4.51}, "agreement": "They agree on its sign, and span 0.41 eV (9% of ωB97M-V's).", "of_which_eV": {"zero-point": -0.23, "spin–orbit": 0.0}}, {"dissociative ionisation": "e⁻ + BMe2(CH2SiMe3) → BMe2⁺ + CH2SiMe3 + 2 e⁻", "eV": {"ωB97M-V": 10.44, "PBE0-D3(BJ)": 10.45, "r²SCAN-D4": 10.27, "B2GP-PLYP-D3(BJ)": 10.42, "CCSD(T)": 10.58}, "agreement": "They agree on its sign, and span 0.31 eV (3% of ωB97M-V's).", "of_which_eV": {"zero-point": -0.24, "spin–orbit": 0.0}, "dissociation_energy_of_BMe2(CH2SiMe3)⁺_into_these_in_ωB97M-V_eV": 1.47}, {"dissociative ionisation": "e⁻ + BMe2(CH2SiMe3) → BMe2 + CH2SiMe3⁺ (rearranged) + 2 e⁻", "eV": {"ωB97M-V": 10.91, "PBE0-D3(BJ)": 10.76, "r²SCAN-D4": 10.72, "B2GP-PLYP-D3(BJ)": 10.89, "CCSD(T)": 11.03}, "agreement": "They agree on its sign, and span 0.31 eV (3% of ωB97M-V's).", "of_which_eV": {"zero-point": -0.1, "spin–orbit": 0.0}, "dissociation_energy_of_BMe2(CH2SiMe3)⁺_into_these_in_ωB97M-V_eV": 1.95}, {"dissociative attachment": "e⁻ + BMe2(CH2SiMe3) → BMe2⁻ + CH2SiMe3", "eV": {"ωB97M-V": 4.52, "PBE0-D3(BJ)": 4.49, "r²SCAN-D4": 4.31, "B2GP-PLYP-D3(BJ)": 4.47, "CCSD(T)": 4.34}, "agreement": "They agree on its sign, and span 0.21 eV (5% of ωB97M-V's).", "of_which_eV": {"zero-point": -0.28, "spin–orbit": 0.0}}, {"dissociative attachment": "e⁻ + BMe2(CH2SiMe3) → BMe2 + CH2SiMe3⁻", "eV": {"ωB97M-V": 3.7, "PBE0-D3(BJ)": 3.65, "r²SCAN-D4": 3.48, "B2GP-PLYP-D3(BJ)": 3.64, "CCSD(T)": 3.6}, "agreement": "They agree on its sign, and span 0.22 eV (6% of ωB97M-V's).", "of_which_eV": {"zero-point": -0.29, "spin–orbit": 0.0}}, {"ion pair": "e⁻ + BMe2(CH2SiMe3) → BMe2⁺ + CH2SiMe3⁻ + e⁻", "eV": {"ωB97M-V": 9.57, "PBE0-D3(BJ)": 9.73, "r²SCAN-D4": 9.58, "B2GP-PLYP-D3(BJ)": 9.64, "CCSD(T)": 9.66}, "agreement": "They agree on its sign, and span 0.16 eV (2% of ωB97M-V's).", "of_which_eV": {"zero-point": -0.29, "spin–orbit": 0.0}}]}], "notes": ["In ωB97M-V the lowest dissociative ionisation here is e⁻ + BMe2(CH2SiMe3) → BMe(CH2SiMe3)⁺ + CH3 + 2 e⁻, at 9.77 eV. It's the lowest in the other methods too.", "In ωB97M-V the lowest dissociative attachment here is e⁻ + BMe2(CH2SiMe3) → BMe2 + CH2SiMe3⁻, at 3.70 eV. It's the lowest in the other methods too."]}, "structures": [{"species": "BMe2(CH2SiMe3)", "spin": "singlet", "in_ωB97X-D3(BJ)": {"parts": [{"part": "B", "count": 1, "Hirshfeld_charge_e": 0.18}, {"part": "Me", "count": 2, "distances_Å": {"B–C": 1.581}, "Hirshfeld_charge_e": -0.07}, {"part": "CH2SiMe3", "count": 1, "distances_Å": {"B–C": 1.555}, "Hirshfeld_charge_e": -0.04}], "angles_degrees": {"C–B–C": [119, 120, 121]}, "zero_point_energy_eV": 5.909, "atoms_Å": "B 0.000 0.000 0.000; C 1.012 -0.253 -1.188; H 0.522 -0.834 -1.989; H 1.842 -0.892 -0.836; H 1.446 0.655 -1.633; C -0.767 -1.237 0.614; H -0.213 -2.188 0.550; H -1.109 -1.087 1.650; H -1.681 -1.373 0.002; C 1.149 0.464 3.157; Si 1.101 1.810 1.854; C 0.695 3.448 2.668; C 2.778 1.930 1.027; C -0.232 1.427 0.573; H 0.167 0.343 3.643; H 1.428 -0.509 2.722; H 1.885 0.705 3.941; H -0.283 3.408 3.174; H 0.656 4.260 1.924; H 1.454 3.716 3.421; H 3.548 2.231 1.756; H 2.770 2.678 0.218; H 3.086 0.968 0.591; H -0.135 2.223 -0.184; H -1.192 1.535 1.105"}}, {"species": "BMe2(CH2SiMe3)⁺", "spin": "doublet", "⟨S²⟩_in_ωB97M-V": 0.75, "starts_relaxed": {"by the learned potential": 26, "by DFT": 2}, "in_ωB97X-D3(BJ)": {"parts": [{"part": "B", "count": 1, "Hirshfeld_charge_e": 0.24, "Hirshfeld_spin": 0.11}, {"part": "Me", "count": 1, "distances_Å": {"B–C": 1.548}, "Hirshfeld_charge_e": 0.04, "Hirshfeld_spin": 0.01}, {"part": "Me", "count": 1, "distances_Å": {"B–C": 1.588}, "Hirshfeld_charge_e": 0.11, "Hirshfeld_spin": 0.17}, {"part": "CH2SiMe3", "count": 1, "distances_Å": {"B–C": 1.594}, "Hirshfeld_charge_e": 0.62, "Hirshfeld_spin": 0.71}], "angles_degrees": {"C–B–C": [106, 124, 129]}, "zero_point_energy_eV": 5.833, "atoms_Å": "B 0.000 0.000 0.000; C 1.249 -0.443 -0.800; H 1.020 -1.276 -1.481; H 2.034 -0.807 -0.114; H 1.696 0.379 -1.380; C -1.270 -0.918 0.257; H -0.886 -1.632 1.014; H -2.188 -0.463 0.647; H -1.486 -1.476 -0.668; C 1.465 0.260 2.862; Si 1.311 1.740 1.765; C 0.654 3.248 2.632; C 2.761 2.115 0.685; C -0.347 1.433 0.606; H 0.526 0.052 3.397; H 1.781 -0.649 2.327; H 2.236 0.469 3.623; H -0.228 3.028 3.251; H 0.417 4.066 1.936; H 1.464 3.596 3.298; H 3.471 2.695 1.300; H 2.488 2.750 -0.172; H 3.289 1.225 0.320; H -0.469 2.150 -0.222; H -1.146 1.561 1.347"}}], "run_times": ["ωB97X-D3(BJ) relaxations of a neutral species, with its vibrations, and its single points in four functionals and with spin–orbit coupling, and its ions at that structure, its Hartree–Fock orbitals and its dipole in small fields, in PySCF, 2 runs (21 to 25 atoms): 993 to 1,085 s each on 8 vCPUs (AMD EPYC, Intel Xeon).", "CCSD(T) in a quadruple-zeta basis, in PySCF, 3 runs (25 atoms): 2,131 to 8,972 s each on 32 vCPUs (AMD EPYC, Intel Xeon).", "search over the ions' shapes, conformers and spins, with the learned potential OrbMol-v2, 5 runs (4 to 25 atoms): 24 to 232 s each on 4 vCPUs (AMD EPYC, Intel Xeon).", "ωB97X-D3(BJ) relaxations of a cation, with its vibrations, and its single points in four functionals and with spin–orbit coupling, in PySCF, 2 runs (21 to 25 atoms): 653 to 1,646 s each on 8 vCPUs (AMD EPYC).", "ωB97X-D3(BJ) relaxations of an anion, in PySCF (25 atoms): 360 s on 8 vCPUs (Intel Xeon).", "search over shapes, conformers and spins, with the learned potential OrbMol-v2 (21 atoms): 57 s on 4 vCPUs (AMD EPYC).", "CCSD(T) in a quadruple-zeta basis, in PySCF, 5 runs (21 atoms): 452 to 5,518 s each on 16 vCPUs (AMD EPYC, Intel Xeon).", "ωB97X-D3(BJ) relaxations of an anion, with its vibrations, and its single points in four functionals and with spin–orbit coupling, in PySCF (21 atoms): 702 s on 8 vCPUs (AMD EPYC).", "ωB97X-D3(BJ) relaxations of a neutral species, with its vibrations, and its single points in four functionals and with spin–orbit coupling, and its ions at that structure, its Hartree–Fock orbitals and its dipole in small fields, in PySCF, 3 runs (4 to 16 atoms): 35 to 554 s each on 4 vCPUs (AMD EPYC).", "CCSD(T) in a quadruple-zeta basis, in PySCF, 6 runs (4 to 9 atoms): 9 to 128 s each on 4 vCPUs (AMD EPYC, Intel Xeon).", "ωB97X-D3(BJ) relaxations of a cation, with its vibrations, and its single points in four functionals and with spin–orbit coupling, in PySCF, 3 runs (4 to 16 atoms): 17 to 378 s each on 4 vCPUs (AMD EPYC).", "ωB97X-D3(BJ) relaxations of an anion, with its vibrations, and its single points in four functionals and with spin–orbit coupling, in PySCF, 3 runs (4 to 16 atoms): 29 to 624 s each on 4 vCPUs (AMD EPYC).", "CCSD(T) in a quadruple-zeta basis, in PySCF, 6 runs (16 atoms): 164 to 1,027 s each on 8 vCPUs (AMD EPYC)."]}